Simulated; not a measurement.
{"formula": "Sr2CuGaO3S", "space_group": "P4/nmm", "property": "point defect", "of": {"defect": "Mn on Cu's site"}, "method": {"name": "HSE06 supercell at one k-point, with the atoms held where r²SCAN left them after a search in PBEsol, and corrected for its size", "program": "VASP 6.6.1, with our DFT code for the band gap and the permittivities, and pydefect 0.10.1 for the correction", "known_error": "Twelve levels of V to Ni in five semiconductors, none an oxide or halide, lay 0.2 eV too near the valence band on average and up to 0.75."}, "notes": ["Charges from +4 to 0 were calculated, in a supercell of 128 atoms whose images lie 10.9 Å apart. There, at one mean-value k-point, away from Γ, VASP relaxed 27 defect structures with PBEsol, and then, with r²SCAN, the best at each charge that the defect held. A relaxation stops, often at its first step in the second functional, once it is predicted to gain under 4 meV more in the first or 8 meV in the second, and that gain is counted. One that runs out of steps may have up to 50 meV left. The size correction (after Kumagai and Oba) uses a static permittivity of 13.2 to 16.0 by axis.", "Where Mn has a partly filled d or f shell, its levels are less sure, since its structures and spins come from semilocal functionals, and a hybrid too can misplace such a shell.", "Only the nearest neighbours are listed, so longer bonds may be left out.", "The remaining notes are on the crystal's structure and ground state.", "r²SCAN puts Cu's and Ag's filled d levels too high, so such a compound's gap is typically 0.8 to 1.5 eV too narrow, and can close."], "caution": "Some of these results are doubtful; see the notes after them.", "structure": {"origin_choice": 2, "cell": {"a": 3.858, "c": 15.749}, "sites": [["Sr", "2c", 0.25, 0.25, 0.1843], ["Sr", "2c", 0.25, 0.25, 0.4133], ["Cu", "2a", 0.75, 0.25, 0], ["Ga", "2c", 0.25, 0.25, 0.6884], ["O", "2c", 0.25, 0.25, 0.5693], ["O", "4f", 0.75, 0.25, 0.2884], ["S", "2c", 0.25, 0.25, 0.9099]], "relaxed_in": "r²SCAN", "starting_structure": "a calculated one from the Materials Project"}, "values": {"host_band_gap_eV": 2.06, "stable_charges": [1, 0], "further_charges_may_be_stable": true, "transition_levels": [{"charges": "+1/0", "above_valence_band_eV": null, "below_conduction_band_eV": null}]}, "ground_state": {"method": "r²SCAN", "program": "our DFT code", "energy_above_hull_meV_per_atom": 15, "magnetic_order": "none"}, "notes_on_the_results": {"notes": ["VASP then ran HSE06 on three of the defect's structures and on the perfect cell, with the atoms held. Those are the states that were stable in r²SCAN or might become so, with any other spin that lay lowest in PBEsol but that neither of the two could hold, and the hybrid hasn't tested any other charge. The valence-band top is the perfect cell's highest level, moved by r²SCAN's step from its k-point to the true top, and the gap of 2.1 eV is HSE06's by our DFT code.", "As the Fermi level rises through the gap, the defect's charge goes from +1 to 0. (+1/0) isn't settled: at a charge of 0, a further electron may well be held like the one before it, but this method can't show by how much. It isn't known whether the defect can turn negative.", "Counting from the valence-band top, the study from r²SCAN's energies, in the same gap, has (+1/0) not settled.", "At a charge of +1, with five unpaired electrons and 93% of the atoms' spin on one Mn, it has 4 S at 2.39 Å and 4 Cu at 2.79 Å, where Cu had 4 S at 2.39 Å and 4 Cu at 2.73 Å.", "In HSE06 some of the charge is in a band at a charge of +4, so that state is left out.", "These further numbers aren't settled. By HSE06's own states, at +4, +1 and 0, (+1/0) lies 0.28 eV inside the conduction band."]}, "run_times": {"this_property": ["Our DFT code, r²SCAN single point (16 atoms, 36 k-points): 10 s on 4 vCPUs (AMD EPYC).", "Our DFT code, HSE06 single point (16 atoms, 98 k-points): 77 s on 16 vCPUs (AMD EPYC).", "Our DFT code, r²SCAN single point with band energies (16 atoms, 98 k-points, bands at 4 k-points): 14 s on 4 vCPUs (AMD EPYC).", "Our DFT code, r²SCAN DFPT Γ-point phonons, permittivity and Born charges with their ground state (16 atoms, 98 k-points, further k-points of its own for the field's response): 64 s on 16 vCPUs (AMD EPYC).", "pydefect, finite-size charge corrections, 29 runs: 2 to 3 s each on 4 vCPUs (AMD EPYC), summing to 68 s.", "Its runs, timed or not, include those on the perfect crystal, and the semilocal search for the defect's structures."]}}